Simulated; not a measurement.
{"formula": "LiUGeO5", "space_group": "C2/c", "property": "relaxed structure and formation energy", "method": {"name": "r²SCAN+U (U = 1 eV on uranium)", "program": "dft", "known_error": "On oxides and halides of Ce and uranium in our tests, it missed measured formation enthalpies by 0.04 eV per atom on average."}, "notes": ["A learned potential took the relaxation's first steps, and DFT finished it. No distortion of lower symmetry was looked for, except any that an order of spins or orbitals brings, so the crystal may be unstable against one.", "The values with spin–orbit coupling rest on a further run, with no atom moved and the spins started along c. All the others leave it out.", "The hull is built from a list of measured and predicted phases of these elements, in the same method. Most of those were relaxed by a learned potential and then loosely by DFT, which in a few left the potential's cell as it was.", "The energies of the metals with a U, and of O₂, F₂ and Cl₂, each have a shift that is fitted to measured formation enthalpies.", "A label such as O1 counts that element's sites, in the structure's order.", "The formation energy is relative to bcc Li, uranium's fitted energy, diamond Ge and O₂'s fitted energy.", "Our list of phases has no other structure of this formula, so none was compared.", "The moments on uranium are the spins alone, without the orbital moment, which opposes the spin and is usually as large or larger. The real moments on uranium, and their order, may be quite different, or they may vanish.", "Uranium has no stable isotope, so this crystal is radioactive.", "The formation energy isn't corrected for spin–orbit coupling.", "In our tests on UO₂, CeO₂ and CeF₃, the gap in r²SCAN+U was about 1 to 3 eV too narrow (against the measured gaps in Chen and Kaltsoyannis, J. Phys. Chem. C 126, 11426, 2022; Lukens et al., Chemical Science, 2023; and Itoh et al., Journal of Luminescence, 2009).", "With spin–orbit coupling a gap in r²SCAN+U is usually too narrow, so it needn't be nearer the real one than the gap without.", "r²SCAN+U can choose the wrong magnetic order, or give one to a crystal that really has none."], "caution": "Some of these results are doubtful; see the notes after them.", "values": {"formation_energy_eV_per_atom": -2.665, "energy_above_hull_meV_per_atom": 43, "band_gap_eV": 2.58, "gap_is_direct": true, "least_direct_gap_eV": 2.58, "density_g_per_cm3": 5.97, "volume_Å3_per_atom": 13.81, "magnetic_order": "antiferromagnetic", "kind_of_order_is_decided_in_this_method": true, "net_moment_μB_per_formula_unit": 0.0, "band_gap_with_spin_orbit_eV": 2.24, "dimensions_of_bonding": 3, "is_polar": false, "nearest_neighbours_Å": {"Ge–O": 1.75, "Li–O": 1.96, "U–O": 2.11}, "neighbours": {"Li": "3 O (1 at 1.96 and 2 at 1.97 Å) [LiO₃, flat, with angles of 98 and 164°]", "U": "6 O (2 at 2.11, 2 at 2.13 and 2 at 2.23 Å) [UO₆ octahedron, angles 85 to 95°]", "Ge": "4 O (2 at 1.75 and 2 at 1.77 Å) [GeO₄ tetrahedron, angles 106 to 113°]", "O1": "1 Li at 1.96 Å and 2 U at 2.13 Å", "O2": "1 Ge at 1.77 Å, 1 Li at 1.97 Å and 1 U at 2.23 Å", "O3": "1 Ge at 1.75 Å and 1 U at 2.11 Å"}, "shortest_distances_of_other_pairs_Å": {"Li–Ge": 3.21, "Li–U": 3.41, "U–Ge": 3.48, "U–U": 3.93, "Li–Li": 4.0}, "lowest_mixture_of_other_formulas": [{"formula": "U2O5", "space_group": "C2/c", "share_of_atoms": 0.438, "formation_energy_eV_per_atom": -3.477, "structure_is_by_analogy": true}, {"formula": "Li2GeO3", "space_group": "C2/c", "share_of_atoms": 0.375, "formation_energy_eV_per_atom": -2.207, "structure_is_by_analogy": true}, {"formula": "GeO2", "space_group": "P4_2/mnm", "share_of_atoms": 0.188, "formation_energy_eV_per_atom": -1.917, "structure_is_from": "the Materials Project"}], "energy_above_that_mixture_meV_per_atom": 43}, "structure": {"cell": {"a": 6.239, "b": 9.812, "c": 7.852, "beta": 113.12}, "sites": [["Li", "4e", 0, 0.2845, 0.25], ["U", "4a", 0, 0, 0], ["Ge", "4e", 0, 0.7074, 0.25], ["O", "4e", 0, 0.0851, 0.25], ["O", "8f", 0.16, 0.1869, 0.66], ["O", "8f", 0.1762, 0.3998, 0.9285]], "relaxed_in": "r²SCAN+U (U = 1 eV on uranium)", "before_relaxation": {"source": "a calculated one from the Alexandria database", "space_group": "C2/c", "cell": {"a": 6.351, "b": 9.894, "c": 7.919, "beta": 113.44}, "sites": [["Li", "4e", 0, 0.2832, 0.25], ["U", "4a", 0, 0, 0], ["Ge", "4e", 0, 0.7074, 0.25], ["O", "4e", 0, 0.0822, 0.25], ["O", "8f", 0.1573, 0.1876, 0.6571], ["O", "8f", 0.1801, 0.401, 0.9267]]}}, "notes_on_the_results": {"notes": ["Through its 3 O, Li shares corners with 4 U and 2 Ge. Through its 6 O, U shares corners with 4 Li, 2 U (U–O–U 134°) and 4 Ge. Through its 4 O, Ge shares corners with 2 Li and 4 U.", "The Li₂GeO₃ in the mixture lies 5 meV per atom below a measured form, which is in space group Cmc2_1 (COD 8103600).", "Occupations of the f shells' natural orbitals, out of 1 for each spin, with U = 1 eV on uranium: U, majority 1.00, 0.25, 0.22, 0.19, 0.09, 0.08, 0.05 and minority 0.20, 0.16, 0.14, 0.09, 0.08, 0.05, 0.00. These 5f orbitals are found without spin–orbit coupling, which would mix them, so the real states are combinations of them.", "The electrons with a U may settle in several states, and this is the lowest that a search found in this cell.", "The band gap is direct, at Γ. The valence bands are as high at the zone-boundary point k = (0, 1, 0.5), to within 0.01 eV. Here k is in the reciprocal axes of the conventional cell."]}, "run_times": {"relaxation_and_ground_state": ["The learned potential PET-OMat, first guess at the structure, which DFT may not use (16 atoms): 9 s on 4 vCPUs (Intel Xeon).", "r²SCAN+U single point, 8 runs (16 atoms): from 21 s (24 k-points, spin-polarised, light settings) to 62 s (45 k-points, spin-polarised) on 4 vCPUs (Intel Xeon), summing to 5.1 min.", "r²SCAN+U single point, 9 runs (spin-polarised): from 10 s (16 atoms, 45 k-points, light settings) to 61 s (16 atoms, 192 k-points) on 16 vCPUs (Intel Xeon), summing to 4.1 min.", "r²SCAN+U search for the lowest filling of the orbitals, 2 runs (16 atoms, 12 k-points, spin-polarised, light settings): 21 s to 2.8 min each on 4 vCPUs (Intel Xeon).", "r²SCAN+U relaxation (16 atoms, 45 k-points, spin-polarised, 8 steps): 72 s on 16 vCPUs (Intel Xeon).", "r²SCAN+U single point with band energies, 3 runs (16 atoms, spin-polarised): from 21 s (30 k-points, bands at 13 k-points) to 97 s (192 k-points, bands at 202 k-points) on 16 vCPUs (Intel Xeon), summing to 3.1 min.", "r²SCAN+U+SOC single point with band energies, 2 runs (16 atoms, 30 k-points): 93 s (bands at 13 k-points) and 7.6 min (with a search for the band edges over many further k-points) on 16 vCPUs (Intel Xeon).", "Together these used 5.2 vCPU-hours."]}}